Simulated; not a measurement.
{"formula": "La2MgSn", "space_group": "P4/mmm", "property": "relaxed structure and formation energy", "method": {"name": "r²SCAN", "program": "dft", "known_error": "On alloys and other crystals with few anions or none in our tests, it missed measured formation enthalpies by 0.05 eV per atom and volumes by 1.5% on average. Its competing phases and elements may have used any of our builds. Put on one zero, their energies agreed within 0.13 meV per atom in nine of ten, but about one magnetic run in fifty ended in another state."}, "notes": ["A learned potential took the relaxation's first steps, and DFT finished it. No distortion of lower symmetry was looked for, except any that an order of spins or orbitals brings, so the crystal may be unstable against one.", "The values with spin–orbit coupling rest on a further run, with no atom moved. All the others leave it out.", "The hull is built from a list of measured and predicted phases of these elements, in the same method. Most of those were relaxed by a learned potential and then loosely by DFT, which in a few left the potential's cell as it was.", "The states at the Fermi level are averaged over about 0.1 eV.", "The formation energy is relative to double hcp La, hcp Mg and grey Sn.", "r²SCAN puts grey tin, the reference for Sn, about 0.1 eV per atom too far below white tin, the metal (against the real difference in Mehl et al., arXiv:2010.07168). So a metal's formation energy can be about 0.1 eV too high for each Sn atom, as our fit to measured intermetallics also finds, with a wide scatter. That changes its energy above the hull only where elemental Sn is a competing phase."], "caution": "Some of these results are doubtful; see the notes after them.", "values": {"formation_energy_eV_per_atom": -0.534, "energy_above_hull_meV_per_atom": 71, "cohesive_energy_eV_per_atom": 3.74, "band_gap_eV": 0.0, "states_at_fermi_level_per_eV_per_atom": 0.64, "unenhanced_sommerfeld_coefficient_mJ_per_K2_per_mol_of_atoms": 1.5, "density_g_per_cm3": 5.73, "volume_Å3_per_atom": 30.48, "magnetic_order": "none", "formation_energy_with_spin_orbit_eV_per_atom": -0.536, "band_gap_with_spin_orbit_eV": 0.0, "states_at_fermi_level_with_spin_orbit_per_eV_per_atom": 0.64, "dimensions_of_bonding": 3, "is_polar": false, "nearest_neighbours_Å": {"La–Mg": 3.44, "La–Sn": 3.44}, "neighbours": {"La": "4 Mg at 3.44 Å, 4 Sn at 3.44 Å and 4 La at 3.68 Å [cuboctahedron]", "Mg": "8 La at 3.44 Å and 4 Sn at 3.68 Å [cuboctahedron]", "Sn": "8 La at 3.44 Å and 4 Mg at 3.68 Å [cuboctahedron]"}, "lowest_mixture_of_other_formulas": [{"formula": "La5Sn3", "space_group": "P6_3/mcm", "share_of_atoms": 0.667, "formation_energy_eV_per_atom": -0.832, "structure_is_from": "the Materials Project"}, {"formula": "LaMg3", "space_group": "Fm-3m", "share_of_atoms": 0.333, "formation_energy_eV_per_atom": -0.152, "structure_is_from": "the Materials Project"}], "energy_above_that_mixture_meV_per_atom": 71}, "structure": {"cell": {"a": 5.206, "c": 4.497}, "sites": [["La", "2e", 0, 0.5, 0.5], ["Mg", "1a", 0, 0, 0], ["Sn", "1c", 0.5, 0.5, 0]], "relaxed_in": "r²SCAN", "before_relaxation": {"source": "a calculated one from the Alexandria database", "space_group": "P4/mmm", "cell": {"a": 5.22, "c": 4.456}, "sites": [["La", "2e", 0, 0.5, 0.5], ["Mg", "1a", 0, 0, 0], ["Sn", "1c", 0.5, 0.5, 0]]}}, "notes_on_the_results": {"notes": ["Learned potentials relaxed some other structures of this formula and put them higher, and DFT didn't calculate them, so one may still be lower.", "No lower state came from starting with parallel or opposed spins."]}, "run_times": {"relaxation_and_ground_state": ["The learned potential PET-MAD, first guess at the structure, which DFT may not use (4 atoms): 12 s on 4 vCPUs (AMD EPYC).", "r²SCAN single point, 11 runs: from 5 s (4 atoms, 250 k-points, light settings) to 15 s (8 atoms, 128 k-points, spin-polarised, light settings) on 4 vCPUs (AMD EPYC), summing to 95 s.", "r²SCAN relaxation (4 atoms, 320 k-points, 6 steps): 11 s on 4 vCPUs (AMD EPYC).", "r²SCAN relaxation (4 atoms, 1,620 k-points, 4 steps): 11 s on 16 vCPUs (AMD EPYC).", "r²SCAN single point with band energies (4 atoms, 360 k-points, bands at 183 k-points): 7 s on 4 vCPUs (AMD EPYC).", "r²SCAN single point with density of states (4 atoms, 1,573 k-points): 16 s on 4 vCPUs (AMD EPYC).", "r²SCAN+SOC single point with density of states (4 atoms, 1,573 k-points): 21 s on 16 vCPUs (AMD EPYC).", "Together these used 18 vCPU-minutes."]}}